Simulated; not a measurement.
{"formula": "SnSe", "space_group": "Fm-3m", "property": "Seebeck coefficient against doping and temperature", "of": {"carriers": "electrons"}, "method": {"name": "Boltzmann equation at a constant relaxation time, on HSE06's bands with spin–orbit coupling, as our own script fitted them to its levels and r²SCAN's", "program": "The DFT code and BoltzTraP2 26.3.1", "known_error": "In our tests on 16 doped crystals with gaps under 1 eV in r²SCAN, it missed 66 measured coefficients by 20 μV/K in the median, and nine in ten by under 70."}, "notes": ["BoltzTraP2 interpolated the bands from 381 k-points that symmetry leaves distinct, and misses further points near the edges by about 1 meV.", "Each mass is that of one parabolic band with as many electrons and the same conductivity or Seebeck coefficient. Those are of the electrons alone, and count the undoped crystal's own among them.", "While one sign of carrier conducts, the coefficient depends on how the relaxation time changes with energy, and not on its length. The second set of values has scattering in proportion to the density of states, which in doped crystals missed measurements by more, nearly always falling short, and sometimes had the wrong sign.", "Doping only moves the Fermi level in the static crystal's bands, which is crude at 10²¹ per cm³. Phonon drag and polarons are left out, and whether the crystal can be so doped or so heated isn't calculated.", "The remaining notes are on the crystal's structure and ground state.", "A real form can lie above another if it is made at high pressure or temperature. DFT can also misrank two forms, as r²SCAN puts rutile above anatase, and hcp Co above bcc.", "The ground state's two gaps alone don't show whether spin–orbit coupling has inverted the bands."], "caution": "Some of these results are doubtful; see the notes after them.", "values": {"net_doping_per_cm3": [1e+18, 1e+19, 1e+20, 1e+21], "seebeck_coefficient_microvolt_per_K": {"300 K": [-300, -259, -87, -25], "600 K": [-50, -149, -149, -52], "900 K": [-18, -50, -162, -80]}, "seebeck_coefficient_with_scattering_by_density_of_states_microvolt_per_K": {"300 K": [-265, -232, -56, -5], "600 K": [-13, -102, -106, -11], "900 K": [4, -19, -106, -21]}, "conductivity_over_relaxation_time_1e18_per_ohm_m_s": {"300 K": [0.45, 3.0, 25, 120], "600 K": [4.0, 4.7, 21, 120], "900 K": [11, 11, 21, 120]}, "undoped_seebeck_coefficient_microvolt_per_K": {"300 K": -71, "600 K": -36, "900 K": -14}, "undoped_seebeck_coefficient_with_scattering_by_density_of_states_microvolt_per_K": {"300 K": -36, "600 K": -1, "900 K": 6}, "undoped_conductivity_over_relaxation_time_1e18_per_ohm_m_s": {"300 K": 0.31, "600 K": 3.9, "900 K": 11}, "undoped_carriers_of_each_sign_per_cm3": {"300 K": 5.7e+17, "600 K": 8.9e+18, "900 K": 2.9e+19}, "fermi_level_above_the_conduction_band_bottom_eV": {"300 K": [-0.08, -0.02, 0.07, 0.36], "600 K": [-0.1, -0.08, 0.05, 0.35], "900 K": [-0.11, -0.09, 0.01, 0.34]}, "conductivity_mass_in_electron_masses": {"300 K": [0.091, 0.093, 0.11, 0.23], "600 K": [0.12, 0.12, 0.13, 0.23], "900 K": [0.14, 0.14, 0.15, 0.24]}, "seebeck_mass_in_electron_masses": {"300 K": [0.76, 0.75, 0.66, 0.84], "600 K": [0.69, 0.69, 0.68, 0.88], "900 K": [0.71, 0.71, 0.71, 0.93]}, "highest_power_factor_over_relaxation_time_1e10_W_per_m_K2_s": {"300 K": 25, "600 K": 48, "900 K": 77}, "doping_at_that_power_factor_per_cm3": {"300 K": 3e+19, "600 K": 1e+20, "900 K": 1e+21}, "seebeck_coefficient_at_that_power_factor_microvolt_per_K": {"300 K": -170, "600 K": -147, "900 K": -80}, "with_a_coefficient_of_at_least_100_microvolt_per_K": {"highest_power_factor_over_relaxation_time_1e10_W_per_m_K2_s": {"900 K": 75}, "doping_at_that_power_factor_per_cm3": {"900 K": 3e+20}, "seebeck_coefficient_at_that_power_factor_microvolt_per_K": {"900 K": -121}}, "gap_of_these_bands_eV": 0.2}, "structure": {"cell": {"a": 5.982}, "sites": [["Sn", "4a", 0, 0, 0], ["Se", "4b", 0.5, 0.5, 0.5]], "relaxed_in": "r²SCAN+rVV10", "starting_structure": "a calculated one from the Materials Project"}, "ground_state": {"method": "r²SCAN+rVV10", "program": "dft", "energy_above_hull_meV_per_atom": 40, "magnetic_order": "none"}, "notes_on_the_results": {"notes": ["The bands are r²SCAN's, corrected by a fit to HSE06's own levels at 58 k-points. Near the edges the fit misses a point that is left out of it by about 1 meV, on average.", "The bands have a gap of 0.20 eV, against a gap of 0.20 eV in r²SCAN with spin–orbit coupling.", "Within 0.3 eV of their bottom, the conduction bands have minima at a point near k = (0.52, 0.52, 0.42) (4 valleys). Here k is in the reciprocal axes of the conventional cell. Valleys with a barrier of under 15 meV between them count as one.", "If the real crystal has a gap, even HSE06 may leave it too narrow or closed, since the structure was relaxed without one, which can move the bonds that set it.", "The undoped crystal's own electrons and holes change the coefficient by 10 μV/K or more up to 10¹⁸ per cm³ at 300 K, up to 10¹⁹ at 600 K and up to 10²⁰ at 900 K, and the second set's often at heavier doping and lower temperature too. Those values hang on the gap, and on giving electrons and holes the same relaxation time.", "The undoped values hang on the gap, and the coefficient above all on the assumption that electrons and holes have the same relaxation time. At 900 K the two sets disagree even in its sign, so the bands alone don't settle it.", "The highest power factor is sought among the dopings of 10¹⁷ to 10²¹ per cm³ that give the coefficient the carriers' own sign, and leave the Fermi level within 0.5 eV of the gap. At 900 K it is still rising at one of those limits. At 900 K its coefficient is under 100 μV/K in size, so the carriers' own conduction of heat would leave a poor thermoelectric.", "The remaining notes are on the crystal's structure and ground state.", "The crystal lies 40 meV per atom above another structure of this formula, one from the Materials Project in space group Pnma.", "The ground state's bands, in r²SCAN+rVV10, touch or overlap only slightly, and that functional can close a real gap."]}, "run_times": {"this_property": ["r²SCAN single point, 2 runs (2 atoms): 5 s (6×6×6 k-mesh) and 5 s (9×9×9 k-mesh) on 4 vCPUs (AMD EPYC).", "r²SCAN single point with band energies, 6 runs (2 atoms, 432 k-points): from 4 s (bands at 32 k-points) to 8 s (bands at 417 k-points) on 4 vCPUs (AMD EPYC), summing to 32 s.", "r²SCAN+SOC single point with band energies, 7 runs (2 atoms, 7×7×7 k-mesh): from 5 s (bands at 2 k-points) to 13 s (bands at 136 k-points) on 4 vCPUs (AMD EPYC), summing to 63 s.", "Gaussian-process model of a hybrid's correction to the bands, 3 runs: 2 s each on 4 vCPUs (AMD EPYC), summing to 6 s.", "HSE06+SOC single point with band energies, 2 runs (2 atoms, 5×5×5 k-mesh, light settings): 15 s (bands at 28 k-points) and 19 s (bands at 20 k-points) on 16 vCPUs (AMD EPYC).", "BoltzTraP2, band interpolation and Boltzmann transport (2 atoms, 3 bands, 381 irreducible k-points): 28 s on 4 vCPUs (AMD EPYC).", "BoltzTraP2, band interpolation and search for valleys (2 atoms, 3 bands, 381 irreducible k-points): 25 s on 4 vCPUs (AMD EPYC).", "Together these used 20 vCPU-minutes."]}}